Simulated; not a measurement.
{"defect": "N in place of Si", "place": "7.9 Å into the Si₀.₇₅Ge₀.₂₅ from interface 1, the (001) interface of Si₀.₇₅Ge₀.₂₅ under Si", "stack": "Si₀.₇₅Ge₀.₂₅ on Si(001)", "series": ["N on the Si site of Si₀.₇₅Ge₀.₂₅ in a stack of Si₀.₇₅Ge₀.₂₅ on Si(001), by its depth at interface 1, the (001) interface of Si₀.₇₅Ge₀.₂₅ under Si"], "model": "The clean cell has 240 atoms and is 12.2 × 12.2 Å in the plane. It repeats 17 Å of Si₀.₇₅Ge₀.₂₅ and 16 Å of Si, with no vacuum. The cell is a coherent (001) superlattice of 17 Å of Si₀.₇₅Ge₀.₂₅ and 16 Å of Si, with Si's r²SCAN lattice constant in the plane (a = 5.444 Å). The Si₀.₇₅Ge₀.₂₅ is compressed by 0.9%. The alloy is quasi-random, with nearly its mean composition in each plane, and its band edges are those of a small cell that was chosen to match larger random ones'. It was built from the ideal lattices, and r²SCAN relaxed its atoms and, with the alloy ordered, its period.", "method": "Plane-wave PAW DFT in our DFT code, with waves that fade out about a cutoff of 510 eV and end at 561, the one k-point (¼, ¼, ¼) and 0.01 eV of Gaussian smearing. The meta-GGA r²SCAN and the screened hybrid HSE06 each relaxed all the atoms, at a fixed lattice. The learned potential PET-MAD, which knows no charge, relaxed 48 starts near this site and proposed 15 forms. Rough neutral single points, and then the relaxed states' orbitals, suggested which charges could be stable with the Fermi level between about -0.2 and 1.2 eV on HSE06's scale below. No charge past ±4 was tried, nor past ±2 in a cell that differs from the clean one only by an O atom or an added H. r²SCAN relaxed the likeliest forms, and some that were built by rule, with the charge +1, 0 or −1. In each charge that it held, it also relaxed any new form among the lowest two that another learned potential found from those forms and 32 or more distortions. That search had two rounds, whose starts and forms are counted together, repeats included. The second had more and other distortions, and handed up to twice as many forms to r²SCAN. HSE06 relaxed the lowest of them and further starts, with the charge +1, 0 or −1. Each charge's lowest state was then solved again, in every functional, with a free spin and a search for lower electronic states. A charge counts only if it stays at the defect. Its periodic images are removed by this study's own solution of Komsa and Pasquarello's model, with a Gaussian charge and a fitted dipole between layers of calculated permittivity, lined up at the far atoms. As a check, HSE06 relaxed each state again in a cell of twice the area, without that search. A layer's band edges are calculated apart, in the same functional on a k-mesh, and lined up by the potential at its inner atoms. They are the bulk material's, and lack a thin layer's confinement, though a monolayer's are those of the lone sheet. A crystal's have r²SCAN's shift from spin–orbit coupling, which nothing else has, and a glass's lie in the tails of its bands. No energy has vibrations or temperature.", "known_errors": "Against 10 measured levels of dangling bonds at Si and SiC under SiO₂, HSE06 was 0.58 eV off on average (28% of the gap). That failed our check, as it did no better between like cases than predicting no change. On Si its +1/0 levels were on average 0.31 eV too low (28%), and its 0/−1 levels 0.13 eV too high (12%). On SiC those of a C adatom over a second-layer C, which may not be the measured centre, were 2.01 eV too high (62%). Against 46 measured levels of main-group defects in bulk crystals, placed in the middle of such stacks' channels, HSE06 gave a value for 43, and was 0.13 eV off on average (7% of the gap). That missed our marks, but beat predicting no change between like cases. Against 24 measured levels of transition metals placed likewise, HSE06 was 0.18 eV off on average (13% of the gap). That passed our check. Against 7 measured valence offsets of heterojunctions, HSE06 was 0.12 eV off on average (23% of their size). That missed our marks, but beat predicting no change between like cases. HSE06's isotropic hyperfine couplings were a median of 22% from 9 measured ones. That missed our marks, but beat predicting no change between like cases. This stack's HSE06 barrier for holes from Si₀.₇₅Ge₀.₂₅ into Si, as a mean over its interfaces, is 0.04 eV (21%) over the median of 4 laboratories' measurements. A 4×4 k-mesh moved r²SCAN's formation energies of seven defects by up to 0.03 eV (about 1%) in a stack on Si that is 12 Å wide, and a Si vacancy's by 0.18 eV (about 5%) in one of 11 Å. The search for forms had one round unless the method says two, and it can miss a lower one, above all in a glass. After one round, a harder search put some charge over 0.1 eV lower in r²SCAN in 18 of 70 random defects, by 0.55 eV on average (19% of those formation energies) and up to 1.3. After two, a third round did so in 8 of 50 others, by 0.47 eV on average (23% of those formation energies) and up to 1.0. A state with fewer than two unpaired electrons had our DFT code's light search for lower electronic states, and its standard one lowered none of 180 such states. In 139 defects, VASP's r²SCAN levels on the same structures differed by 0.02 eV on average (0.8% of the first layer's HSE06 gap).", "conventions": "Edges, levels and orbitals count from each functional's own valence edge of Si₀.₇₅Ge₀.₂₅, where that layer comes nearest to the defect. A formation energy has the Fermi level there, and exchanges atoms with N₂ molecules and Si. A solid element has its r²SCAN structure, a dense k-mesh, and no spin unless it's Cr, Mn, Fe, Co or Ni. Atoms keep their numbers in the clean stack. The near atoms' places count from the defect's centre, with z across the layers. Each is at its periodic image nearest that, so a bond may cross the cell's edge. An IAO charge is an atom's charge in our DFT code's intrinsic atomic orbitals. A distortion includes any shift of whole layers against each other, which so small a cell can exaggerate.", "the_site_in_the_clean_stack_in_HSE06": {"atoms": [{"atom": "Si66", "bonds_angstrom": ["Si 2.351", "Si 2.354", "Si 2.358", "Ge 2.388"], "bond_angles_degrees": [107.6, 108.7, 109.4, 109.9, 110.3, 110.9], "iao_charge": 0.02}]}, "band_edges_eV": {"HSE06": {"Si₀.₇₅Ge₀.₂₅": {"valence": 0.0, "conduction": 0.91}, "Si": {"valence": -0.26, "conduction": 0.87}}, "HISS": {"Si₀.₇₅Ge₀.₂₅": {"valence": 0.0, "conduction": 1.17}, "Si": {"valence": -0.28, "conduction": 1.13}}, "TASK": {"Si₀.₇₅Ge₀.₂₅": {"valence": 0.0, "conduction": 0.83}, "Si": {"valence": -0.25, "conduction": 0.76}}, "r²SCAN": {"Si₀.₇₅Ge₀.₂₅": {"valence": 0.0, "conduction": 0.57}, "Si": {"valence": -0.24, "conduction": 0.52}}, "G₀W₀ from HSE06, in the bulk crystal, on HSE06's scale, with no like correction to the defect's levels": {"known_error": "G₀W₀'s edges aren't shown to be better than the hybrids'. It has no vertex terms or vibrations, its gap of Si is 1.41 eV, or 26% over the 1.12 measured at room temperature, and a start from r²SCAN made seven crystals' gaps 6 to 15% narrower.", "Si₀.₇₅Ge₀.₂₅": {"valence": -0.55, "conduction": 0.62}, "Si": {"valence": -0.81, "conduction": 0.6}}}, "lowest held charges as the Fermi level rises through the gap of Si₀.₇₅Ge₀.₂₅": {"HSE06": ["+1", "0", "−1"], "HISS": ["+1", "0", "−1"], "TASK": ["0", "−1"], "r²SCAN": ["0", "−1"]}, "charge_transition_levels": [{"charges": "+1/0", "eV": {"HSE06": 0.16, "HISS": 0.19, "TASK": -0.17, "r²SCAN": -0.11}, "against Si₀.₇₅Ge₀.₂₅": {"in the gap": ["HSE06", "HISS"], "under the valence edge": ["TASK", "r²SCAN"]}, "in_HSE06": {"both_charges_can_be_the_lowest": true, "mass_weighted_distortion_angstrom_root_u": 4.7, "note": "The two charges differ in their bonds, so the distortion and any relaxation energy include that rebonding, which may have a barrier.", "from the edges of Si₀.₇₅Ge₀.₂₅, eV": {"over_valence": 0.16, "under_conduction": 0.75}, "from the edges of Si, eV": {"over_valence": 0.42, "under_conduction": 0.71}, "at the fixed atoms of charge +1": {"vertical_level_eV": 0.52, "relaxation_energy_eV": 0.36}, "at the fixed atoms of charge 0": {"vertical_level_eV": -0.12, "relaxation_energy_eV": 0.28}, "eV in a cell of twice the area": 0.16}}, {"charges": "0/−1", "eV": {"HSE06": 0.58, "HISS": 0.84, "TASK": 0.48, "r²SCAN": 0.35}, "against Si₀.₇₅Ge₀.₂₅": {"in the gap": ["HSE06", "HISS", "TASK", "r²SCAN"]}, "in_HSE06": {"both_charges_can_be_the_lowest": true, "mass_weighted_distortion_angstrom_root_u": 3.3, "from the edges of Si₀.₇₅Ge₀.₂₅, eV": {"over_valence": 0.58, "under_conduction": 0.34}, "from the edges of Si, eV": {"over_valence": 0.84, "under_conduction": 0.29}, "at the fixed atoms of charge 0": {"vertical_level_eV": 0.82, "relaxation_energy_eV": 0.24}, "at the fixed atoms of charge −1": {"vertical_level_eV": 0.24, "relaxation_energy_eV": 0.34}, "eV in a cell of twice the area": 0.59}}], "U = E(q+1) + E(q−1) − 2E(q), in eV, by q": {"0": {"HSE06": 0.42, "HISS": 0.65, "TASK": 0.65, "r²SCAN": 0.46}}, "charge_states": [{"charge": "+1", "formation_energy_eV": {"HSE06": 1.48, "HISS": 1.61, "r²SCAN": 1.47}, "in_HSE06": {"net_spin_moment_mu_B": 0, "atoms": [{"atom": "N241", "bonds_angstrom": {"Si54": 1.96, "Si77": 1.963, "Si56": 1.967, "Ge73": 2.257}, "bond_angles_degrees": [106.4, 107.3, 108.4, 110.9, 111.4, 112.2], "iao_charge": -0.79}], "new_bonds_angstrom": {"Si54–N241": 1.96, "Si56–N241": 1.97, "Ge73–N241": 2.26, "Si77–N241": 1.96}, "largest_move_of_a_host_atom_angstrom": {"within 5 Å": 0.37, "beyond": 0.1}, "localised_orbitals": [{"eV": 0.51, "spin": "both", "filling": 0.0, "share_on_the_near_atoms": 0.61, "largest_shares": {"Ge73": 0.12, "N241": 0.09, "Si56": 0.07, "Si77": 0.07}}], "included_correction_for_periodic_images_eV": 0.06, "near_atoms_angstrom": {"N241": [0.14, -0.35, 0.28], "Si56": [-1.38, -0.92, -0.83], "Si54": [1.68, 0.1, -0.83], "Si77": [-0.37, 1.11, 1.49], "Ge73": [0.74, -2.08, 1.6], "Si62": [-1.05, 3.07, 0.3], "Si41": [-2.22, 0.77, -2.29], "Si47": [1.32, 1.93, -2.31], "Si61": [-3.36, -1.62, 0.36], "Si46": [-1.0, -2.75, -2.36], "Si43": [2.48, -1.6, -2.34], "Si64": [3.68, 0.75, 0.37], "Si81": [-2.21, 0.72, 3.01], "Si87": [1.34, 1.91, 3.0], "Si57": [0.74, 3.79, -1.03], "Ge37": [-0.46, 1.37, -3.78], "Si52": [-2.93, 2.61, -1.03]}}, "change of HSE06's formation energy in a cell of twice the area, eV": 0.01, "higher_forms_without_the_electronic_search": {"r²SCAN": [{"eV_higher": 0.93, "net_spin_moment_mu_B": 0, "new_bonds_angstrom": {"Si54–Si77": 2.48, "Si62–N241": 1.81, "Ge73–Si77": 2.51, "Si77–N241": 1.79, "Si81–N241": 1.82}, "broken_bonds_angstrom": {"Si62–Si77": 3.04, "Si77–Si81": 3.07}}, {"eV_higher": 0.96, "net_spin_moment_mu_B": 0, "new_bonds_angstrom": {"Si54–N241": 1.82, "Si56–N241": 1.81, "Ge73–Si77": 2.5, "Si77–N241": 1.81}, "broken_bonds_angstrom": {"Si62–Si77": 3.52}}]}}, {"charge": "0", "formation_energy_eV": {"HSE06": 1.63, "HISS": 1.8, "r²SCAN": 1.36}, "in_HSE06": {"net_spin_moment_mu_B": 1, "atoms": [{"atom": "N241", "bonds_angstrom": {"Si56": 1.837, "Si54": 1.838, "Si77": 1.844}, "bond_angles_degrees": [118.2, 118.4, 118.5], "iao_charge": -0.95}, {"atom": "Ge73", "bonds_angstrom": {"Si63": 2.362, "Si83": 2.367, "Ge86": 2.415}, "bond_angles_degrees": [110.0, 110.9, 111.5], "iao_charge": -0.07, "iao_charge_in_the_clean_stack": -0.07}], "new_bonds_angstrom": {"Si54–N241": 1.84, "Si56–N241": 1.84, "Si77–N241": 1.84}, "largest_move_of_a_host_atom_angstrom": {"within 5 Å": 0.42, "beyond": 0.13}, "hirshfeld_spins": {"Ge73": 0.44, "N241": 0.07}, "hyperfine_couplings_MHz": [{"atom": "Ge73", "isotope": "Ge-73", "isotropic": -123.6, "principal_values": [-172.4, -99.3, -99.0]}, {"atom": "N241", "isotope": "N-14", "isotropic": 35.9, "principal_values": [32.6, 32.6, 42.4]}, {"atom": "Ge78", "isotope": "Ge-73", "isotropic": -14.1, "principal_values": [-17.8, -12.6, -12.1]}, {"atom": "Si63", "isotope": "Si-29", "isotropic": 3.7, "principal_values": [-2.5, 5.8, 7.7]}], "included_correction_for_periodic_images_eV": 0.0, "near_atoms_angstrom": {"N241": [0.0, 0.0, 0.0], "Si56": [-1.4, -0.79, -0.89], "Si54": [1.6, 0.19, -0.88], "Si77": [-0.39, 1.17, 1.38], "Ge73": [0.84, -2.3, 1.8], "Si62": [-1.08, 3.15, 0.29], "Si47": [1.34, 2.0, -2.37], "Si41": [-2.29, 0.82, -2.35], "Si61": [-3.33, -1.58, 0.34], "Si46": [-1.0, -2.69, -2.34], "Si43": [2.45, -1.56, -2.31], "Si64": [3.63, 0.71, 0.35], "Si87": [1.32, 1.86, 2.96], "Si81": [-2.18, 0.71, 2.96], "Si57": [0.73, 3.82, -1.05], "Ge37": [-0.48, 1.41, -3.79], "Si52": [-2.95, 2.64, -1.05], "Si63": [1.43, -4.09, 0.37], "Ge86": [-1.08, -2.91, 3.13], "Si83": [2.67, -1.68, 3.17]}}, "change of HSE06's formation energy in a cell of twice the area, eV": 0.01, "higher_forms_without_the_electronic_search": {"r²SCAN": [{"eV_higher": 0.27, "net_spin_moment_mu_B": 1, "new_bonds_angstrom": {"Si54–N241": 1.82, "Ge73–N241": 2.0, "Si77–N241": 1.81}}, {"eV_higher": 0.32, "net_spin_moment_mu_B": 1, "new_bonds_angstrom": {"Si54–N241": 1.81, "Si56–N241": 1.81, "Ge73–N241": 2.02}}, {"eV_higher": 0.37, "net_spin_moment_mu_B": 1, "new_bonds_angstrom": {"Si56–N241": 1.82, "Ge73–N241": 2.01, "Si77–N241": 1.81}}, {"eV_higher": 2.2, "net_spin_moment_mu_B": 1, "new_bonds_angstrom": {"Si41–Si46": 2.43, "Si52–Si56": 2.49, "Si54–N241": 1.85, "Si56–N241": 1.81, "Si77–N241": 1.82}, "broken_bonds_angstrom": {"Si41–Si52": 3.57, "Si46–Si56": 3.67}}]}}, {"charge": "−1", "formation_energy_eV": {"HSE06": 2.21, "HISS": 2.64, "r²SCAN": 1.71}, "in_HSE06": {"net_spin_moment_mu_B": 0, "atoms": [{"atom": "N241", "bonds_angstrom": {"Si56": 1.813, "Si54": 1.818, "Si77": 1.831}, "bond_angles_degrees": [119.3, 119.9, 120.8], "iao_charge": -0.99}], "new_bonds_angstrom": {"Si54–N241": 1.82, "Si56–N241": 1.81, "Si77–N241": 1.83}, "largest_move_of_a_host_atom_angstrom": {"within 5 Å": 0.44, "beyond": 0.15}, "included_correction_for_periodic_images_eV": 0.03, "near_atoms_angstrom": {"N241": [-0.07, 0.17, -0.15], "Si77": [-0.4, 1.17, 1.35], "Si54": [1.58, 0.21, -0.9], "Si56": [-1.42, -0.75, -0.93], "Ge73": [0.79, -2.04, 1.67], "Si62": [-1.09, 3.16, 0.3], "Si47": [1.34, 2.02, -2.38], "Si41": [-2.32, 0.84, -2.38], "Si61": [-3.32, -1.57, 0.35], "Si46": [-1.0, -2.68, -2.33], "Si43": [2.44, -1.56, -2.3], "Si64": [3.61, 0.69, 0.36], "Si87": [1.32, 1.83, 2.95], "Si81": [-2.17, 0.7, 2.96], "Si57": [0.72, 3.83, -1.04], "Ge37": [-0.49, 1.42, -3.79], "Si52": [-2.96, 2.65, -1.04]}}, "change of HSE06's formation energy in a cell of twice the area, eV": 0.02, "higher_forms_without_the_electronic_search": {"r²SCAN": [{"eV_higher": 0.36, "net_spin_moment_mu_B": 0, "new_bonds_angstrom": {"Si54–N241": 1.8, "Ge73–N241": 1.98, "Si77–N241": 1.79}}, {"eV_higher": 0.43, "net_spin_moment_mu_B": 0, "new_bonds_angstrom": {"Si54–N241": 1.79, "Si56–N241": 1.79, "Ge73–N241": 2.0}}, {"eV_higher": 0.49, "net_spin_moment_mu_B": 0, "new_bonds_angstrom": {"Si56–N241": 1.8, "Ge73–N241": 1.98, "Si77–N241": 1.79}}, {"eV_higher": 2.06, "net_spin_moment_mu_B": 0, "new_bonds_angstrom": {"Si41–Si46": 2.44, "Si52–Si56": 2.46, "Si54–N241": 1.84, "Si56–N241": 1.78, "Si77–N241": 1.81}, "broken_bonds_angstrom": {"Si41–Si52": 3.62, "Si46–Si56": 3.7}}]}}], "agreement_of_the_functionals": {"formation_energies_of_one_sign": "3 of 3"}, "run_times": ["r²SCAN relaxation in our DFT code (240 atoms): 38 s on 16 vCPUs (AMD EPYC).", "search of the defect's forms with the learned potential PET-MAD, 2 runs (240 atoms): 143 to 305 s each on 16 vCPUs (AMD EPYC, Intel Xeon).", "r²SCAN single point with a search for lower states in our DFT code (240 atoms): 121 s on 16 vCPUs (AMD EPYC).", "r²SCAN rough single points on the proposed forms in our DFT code, 4 runs (240 atoms): 69 to 219 s each on 16 vCPUs (AMD EPYC, AMD EPYC 9755, Intel Xeon).", "r²SCAN relaxation in our DFT code, 25 runs (240 atoms): 10 to 21 s each on one H100.", "relaxations with a learned potential, and not DFT, 6 runs (240 atoms): 5 to 14 s each on one shared H100.", "r²SCAN single point with a search for lower states in our DFT code, 3 runs (240 atoms): 12 to 14 s each on one H100.", "HSE06 relaxation in our DFT code, 2 runs (240 to 480 atoms): 15 to 34 s each on one H200.", "HSE06 single point with a search for lower states in our DFT code (240 atoms): 36 s on one H200.", "HSE06 relaxation in our DFT code, 6 runs (240 to 480 atoms): 15 to 60 s each on one H100.", "HSE06 single point with a search for lower states in our DFT code, 7 runs (240 atoms): 38 to 47 s each on one H100.", "HISS single point with a search for lower states in our DFT code, 3 runs (240 atoms): 53 to 58 s each on one H100.", "HISS single point with a search for lower states in our DFT code (240 atoms): 59 s on one H200.", "TASK single point with a search for lower states in our DFT code, 3 runs (240 atoms): 12 to 14 s each on one H100.", "TASK single point with a search for lower states in our DFT code (240 atoms): 140 s on 16 vCPUs (AMD EPYC)."]}